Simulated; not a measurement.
{"formula": "Mn2CoAl3", "space_group": "P4/mmm", "property": "relaxed structure and formation energy", "method": {"name": "r²SCAN", "program": "dft", "known_error": "On magnetic metals in our tests, it missed measured formation enthalpies by 0.08 eV per atom and volumes by 2% on average. Its competing phases and elements may have used one too. Put on one zero, their energies agreed within 0.13 meV per atom in nine of ten, but about one magnetic run in fifty ended in another state."}, "notes": ["A learned potential took the relaxation's first steps, and DFT finished it. No distortion of lower symmetry was looked for, except any that an order of spins or orbitals brings, so the crystal may be unstable against one.", "The hull is built from a list of measured and predicted phases of these elements, in the same method. Most of those were relaxed by a learned potential and then loosely by DFT, which in a few left the potential's cell as it was.", "In our tests the cohesive energies of 22 transition metals missed by 0.4 eV per atom on average, and a compound carries its elements' errors in proportion.", "The states at the Fermi level are averaged over about 0.1 eV.", "A label such as Al1 counts that element's sites, in the structure's order.", "The formation energy is relative to antiferromagnetic δ-Mn (lower in r²SCAN than its usual form), ferromagnetic fcc Co (lower in r²SCAN than its usual form) and fcc Al.", "Our list of phases has no other structure of this formula, so none was compared.", "r²SCAN puts the magnetic metals Cr, Fe and Co too low in energy beside many of their compounds, so one that has been made can seem unstable, most of all where that element is among its competing phases. In our tests, the formation energies of CoSb, Co₂P, Zr₂Co, HfCo₂, FeGe, FeSi and Cr₃Si lay about 0.1 to 0.2 eV per atom above measured ones, but those of Pt's alloys with Cr or Fe (CrPt₃, FePt, FePt₃ and Fe₃Pt) lay about as far below.", "r²SCAN can give a metal moments that are too large, or that the real one lacks, and can choose the wrong order.", "r²SCAN's large moments on Mn made several metals' volumes over 5% too large in our tests."], "values": {"formation_energy_eV_per_atom": -0.381, "energy_above_hull_meV_per_atom": 14, "cohesive_energy_eV_per_atom": 4.04, "band_gap_eV": 0.0, "states_at_fermi_level_per_eV_per_atom": 0.36, "unenhanced_sommerfeld_coefficient_mJ_per_K2_per_mol_of_atoms": 0.86, "density_g_per_cm3": 5.32, "volume_Å3_per_atom": 12.99, "magnetic_order": "antiferromagnetic", "kind_of_order_is_decided_in_this_method": true, "net_moment_μB_per_formula_unit": 0.0, "dimensions_of_bonding": 3, "is_polar": false, "nearest_neighbours_Å": {"Co–Al": 2.44, "Mn–Al": 2.65}, "neighbours": {"Mn": "8 Al (4 at 2.65 and 4 at 2.67 Å) and 4 Mn at 2.80 Å", "Co": "8 Al at 2.44 Å and 4 Co at 2.80 Å", "Al1": "8 Mn at 2.67 Å and 4 Al at 2.80 Å [cuboctahedron]", "Al2": "4 Co at 2.44 Å, 4 Mn at 2.65 Å and 5 Al (4 at 2.80 and 1 at 2.85 Å)"}, "shortest_distances_of_other_pairs_Å": {"Mn–Co": 3.19}, "lowest_mixture_of_other_formulas": [{"formula": "MnAl", "space_group": "P4/mmm", "share_of_atoms": 0.667, "formation_energy_eV_per_atom": -0.324, "structure_is_from": "the Materials Project"}, {"formula": "CoAl", "space_group": "Pm-3m", "share_of_atoms": 0.333, "formation_energy_eV_per_atom": -0.537, "structure_is_from": "the Materials Project"}], "energy_above_that_mixture_meV_per_atom": 14}, "structure": {"cell": {"a": 2.798, "c": 9.961}, "sites": [["Mn", "2g", 0, 0, 0.3206], ["Co", "1a", 0, 0, 0], ["Al", "1d", 0.5, 0.5, 0.5], ["Al", "2h", 0.5, 0.5, 0.1431]], "relaxed_in": "r²SCAN", "before_relaxation": {"source": "a calculated one from the Alexandria database", "space_group": "P4/mmm", "cell": {"a": 2.79, "c": 9.78}, "sites": [["Mn", "2g", 0, 0, 0.3233], ["Co", "1a", 0, 0, 0], ["Al", "1d", 0.5, 0.5, 0.5], ["Al", "2h", 0.5, 0.5, 0.1501]]}}, "notes_on_the_results": {"notes": ["The relaxed crystal is itself among the listed phases, one from Alexandria."]}, "run_times": {"relaxation_and_ground_state": ["The learned potential PET-OMat, first guess at the structure, which DFT may not use (6 atoms): 9 s on 4 vCPUs (AMD EPYC).", "r²SCAN single point, 14 runs: from 7 s (6 atoms, 588 k-points, light settings) to 21 s (12 atoms, 288 k-points, spin-polarised, light settings) on 4 vCPUs (AMD EPYC), summing to 2.8 min.", "r²SCAN single point, 5 runs (12 atoms, spin-polarised): from 7 s (288 k-points, light settings) to 9 s (300 k-points, light settings) on 16 vCPUs (AMD EPYC), summing to 40 s.", "r²SCAN relaxation (6 atoms, 484 k-points, spin-polarised, 7 steps): 17 s on 4 vCPUs (AMD EPYC).", "r²SCAN relaxation, 3 runs (12 atoms, spin-polarised): from 8 s (256 k-points, 2 steps) to 14 s (256 k-points, 8 steps) on 16 vCPUs (AMD EPYC), summing to 32 s.", "r²SCAN single point with band energies (12 atoms, 648 k-points, bands at 155 k-points, spin-polarised): 15 s on 16 vCPUs (AMD EPYC).", "Together these used 36 vCPU-minutes."]}}